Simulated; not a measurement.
{"title": "Selective deposition: binding and first reactions of WF₆ [tungsten hexafluoride] on amorphous SiO₂ with 4.1 OH per nm²", "notation": "A star marks what is bound to the surface.", "series": [{"series": "Selective deposition: WF₆ [tungsten hexafluoride] on each surface", "what_changes": "the surface"}, {"series": "Selective deposition: each precursor on amorphous SiO₂ with 4.1 OH per nm²", "what_changes": "the precursor"}], "method": {"slab": "The slab was cut from a glass that the learned potential PET-MAD-S 1.6 quenched from the melt, and that r²SCAN+rVV10 relaxed to zero stress. Its lower part is held, and the cut bonds there are capped with H or OH. That potential chose which silanols to condense, and annealed the top, and r²SCAN+rVV10 then chose among several forms. For this record DFT relaxed all but the 34 held atoms of the slab's 101 (Si₂₉H₁₂O₆₀), in a periodic cell of 12.05 by 12.04 Å at 91° (1.45 nm²) that is 30 Å high.", "dft": "Plane-wave PAW DFT, with a cutoff of 570 eV (around which the plane waves fade out), the Γ point alone, Gaussian smearing of 0.01 eV and a dipole correction. Each gas is one molecule in a box, at the same cutoff. Structures were converged on r²SCAN+rVV10's own forces, to 0.03 eV/Å unless a doubt says otherwise, by our optimiser, in which a learned potential only chooses the next point. Each energy is then a single point with a search for lower electronic states, magnetic ones included. The values in HSE06-D3(BJ), optB88-vdW, rev-vdW-DF2 and ωB97M-V are such single points on r²SCAN+rVV10's structures, and not those methods' own minima or saddles.", "search_for_poses": "Poses of the whole molecule were proposed by the learned potential PET-MAD-S 1.6.0 and another learned potential, from 240 starts and by brief heating. DFT relaxed 7 of the lowest. The bound state is the lowest that stayed whole, of those and of the reactions' own starts, and a lower one may exist.", "search_for_reactions": "The sorts of reaction were chosen by rule, from the molecule's groups and the face's sites. Each was searched with the potential PET-MAD (PET-MAD-S 1.6, learned from r²SCAN without spin), with D3(BJ) added, from many docked starts at a few sites of each kind and from the lowest poses, by climbing from half-made bonds and by driving them. A second search with a learned potential proposed further paths. DFT followed the likeliest paths of the likeliest sorts, going by their tops and by how firmly their products are held. A product is its own path's, and a lower one may lie at another site. A saddle has a negative curvature in DFT, and was followed down on both sides. No barrier was searched for between the gas, the bound state and a path's own start. A lower path, or another reaction altogether, may exist.", "warnings": "The optimiser's points go through the program's interface for dynamics, which can warn of a trajectory's energy whenever the search jumps to an unrelated structure. A real change of electronic state at a given structure shows against its single point, and is then listed as a doubt.", "states": "All of these are r²SCAN+rVV10's, unless a key names another method. An atom's number is its place in the cell, and a bonded neighbour is any atom within about 1.3 times the sum of the covalent radii, which at a saddle can be a mere contact. Energies count from the surface before the step, with any arriving gas far away. An imaginary wavenumber is from DFT's curvature along a direction that the optimiser's model gave, so its size is a lower limit. A slab's gap and edges are those of the whole thin slab at its k-points, surface states and underside included, so they aren't the material's own. Where a molecule has no bound empty level, its LUMO is a state of its box. The dipole is the whole cell's, and is positive where its positive end is on top. Lists of vibrations hold the other atoms still, and so can give a smaller imaginary one. Positions are those of the molecule and the atoms that hold it, with the vacuum along +z."}, "known_errors": ["This method's transition states missed our check against measurements: r²SCAN+rVV10 put 18 of 19, mostly of small molecules on silicon and metals, lower against the gas than experiments do, and was off by 0.38 eV on average (76% of their mean size, or 3.7 decades in a rate at 250 °C), and rev-vdW-DF2 by 0.30 eV (59%). A second check judged r²SCAN+rVV10's mean errors by pass marks that we fixed beforehand. Its measurements are mostly of small molecules, and its desorptions mostly of weakly bound ones, near 200 K. The 55 free-energy barriers to desorption from metals were 22% off, mostly too high, which passes, but is no better than guessing one value for all (rev-vdW-DF2 was 30% off, mostly too low, and misses). Without Au and Ag r²SCAN+rVV10's error is 32%, which would miss. The 31 on bare oxides and graphite were 18% off, which passes (rev-vdW-DF2 was 29% off, and misses). The 20 prefactors of desorption were 1.5 decades off, mostly too high, which only just passes, but is no better than guessing one value for all. The 16 free-energy barriers to a first reaction on metals were 26% off, mostly too low, which misses (rev-vdW-DF2 was 26% off, mostly too low, and misses). The 14 free-energy barriers to a layer's decomposition on metals were 51% off, mostly too high, which misses, and is no better than guessing one value for all (rev-vdW-DF2 was 50% off, and misses). The worst was four times too high, in a perfect layer that left its fragments no free site, and 3 more layers gave no value. The 10 chances that a precursor reacts at a collision were 4.2 decades off, too high in 8, which misses, and is no better than guessing one value for all (rev-vdW-DF2 was 4.0 decades off, too high in 8, and misses). About half of those references are our estimates from the dose that saturates a face, whereas the calculation is for its best site. The 12 chances that H₂ or CH₄ reacts at a collision with a metal were 1.6 decades off, too high in 12, which passes (rev-vdW-DF2 was 1.0 decades off, too high in 10, and passes). The 43 full layers' densities were 27% off, which misses. On metals the outcome was right for 42 of 43 molecules that react on heating, and 18 of 27 that leave whole, which misses. Another 5 of its slowest cases hadn't ended. No rate was checked for a precursor of Mo, Ru or Hf, on a native oxide, or for any precursor on a layer.", "In r²SCAN+rVV10, 39 bound states moved by 0.02 eV on average (1% of the binding), and by 0.2 eV at most. The tops of 34 fastest reactions moved by 0.11 eV (11% of the barrier): four were lower by 0.1 to 0.5 eV, and three were higher, the worst by 0.8 and 1.2 eV. Once a slower reaction's top fell by 0.5 eV, which made it the fastest. Both searches share their potentials and their rules for sites, so they can miss the same path.", "Outside the rates, energies are electronic ones, extrapolated to no smearing, with no zero-point, thermal or entropy terms and no spin–orbit coupling. They hold for this slab and coverage, and the slab's size wasn't varied for this case.", "The face is one ideal slab, without steps, defects or impurities other than any that its description names, and it carries one such molecule in each cell.", "These are calculated steps on ideal slabs, and no forecast of whether or where a film grows, even where the methods agree. A rule that we built on such steps called 22 of 50 published cases of selective deposition rightly (44%), where always saying “no selectivity” gets 25.", "The SiO₂ slab isn't in its lowest form. The values here count from the slab as it was prepared, unless they say otherwise."], "doubts": ["This is one patch of 1.5 nm² of one glass, whose sites differ from each other and from other patches'. It has strained small rings, and hollows about 5 Å deep."], "binding": {"value": {"quantity": "adsorption energy, which is negative where it binds. With its sign turned it's the barrier to desorption, if none lies in the way of adsorption", "eV": {"r²SCAN+rVV10": -0.57, "HSE06-D3(BJ)": -0.63, "optB88-vdW": -0.65, "rev-vdW-DF2": -0.43, "ωB97M-V": -0.55}, "agreement": "The slab's 5 methods with dispersion agree on the sign, and span 0.22 eV, or 39% of r²SCAN+rVV10's value."}, "relaxed_poses_above_the_lowest_in_r²SCAN+rVV10_eV": "0.00, 0.02, 0.02, 0.03, 0.04, 0.11, 0.17. These are the relaxations' own energies, before any search for a lower magnetic state.", "held_by": "1 hydrogen bond between its F and the face's H", "shortest_distances_Å": {"its F to the face's H": 2.2}, "states": {"the surface alone": {"bonded_neighbours_Å": {"Si62": "O49 1.63, O68 1.63, O89 1.63, O56 1.63", "H101": "O100 0.96"}, "bader_charges_e": {"Si62": 3.35, "H101": 0.62}, "gap_eV": {"r²SCAN+rVV10": 6.22, "HSE06-D3(BJ)": 7.34}, "band_edges_from_the_vacuum_eV": {"r²SCAN+rVV10": {"highest_filled": -8.15, "lowest_empty": -1.93}, "HSE06-D3(BJ)": {"highest_filled": -9.09, "lowest_empty": -1.75}}, "dipole_e_Å": -0.49}, "the free molecule": {"bonded_neighbours_Å": {"W102": "F106 1.84, F103 1.84, F105 1.84, F104 1.84, F108 1.84, F107 1.84", "F103": "W102 1.84"}, "bader_charges_e": {"W102": 3.51, "F103": -0.58}, "homo_lumo_gap_eV": {"r²SCAN+rVV10": 5.94, "HSE06-D3(BJ)": 7.38}}, "the bound molecule": {"bonded_neighbours_Å": {"Si62": "O49 1.63, O68 1.63, O89 1.63, O56 1.64", "H101": "O100 0.96", "W102": "F108 1.82, F106 1.83, F104 1.83, F105 1.84, F107 1.84, F103 1.87", "F103": "W102 1.87"}, "bader_charges_e": {"Si62": 3.35, "H101": 0.64, "W102": 3.5, "F103": -0.64, "sum over the atoms from the gas": -0.02}, "gap_eV": {"r²SCAN+rVV10": 2.86, "HSE06-D3(BJ)": 4.06}, "dipole_e_Å": -0.46}}, "vibrations": {"method": "r²SCAN+rVV10, harmonic, with imaginary wavenumbers written as negative", "moving_atoms": "HF6W", "zero_point_energy_less_the_reactants_eV": 0.02, "wavenumbers_per_cm": [3720, 846, 766, 715, 708, 705, 680, 635, 345, 310, 309, 306, 245, 242, 235, 145, 142, 127, 60, 56, 35, 28, 24, 18]}, "positions_Å": "O49 1.40 6.79 11.27; O56 1.70 4.57 12.63; Si62 1.18 6.12 12.73; O68 -0.33 6.14 13.34; O89 1.97 7.18 13.70; O100 -0.92 5.30 15.83; H101 -0.13 4.75 15.94; W102 3.82 4.96 15.97; F103 2.02 4.80 15.51; F104 4.29 5.42 14.26; F105 3.49 6.73 16.35; F106 4.06 3.20 15.52; F107 3.34 4.47 17.68; F108 5.55 5.12 16.54"}, "reactions": [{"sort": "exchange of its F with the face's O–H", "equation": "O–H* + WF₆ → O–WF₅* + HF", "reacting_bonds": {"where_the_path's_search_began": "at an OH bonded to one Si, with the proton of a neighbour, an OH bonded to one Si", "bonds_to_form": ["H97–F103", "W102–O98"], "bonds_to_break": ["O96–H97"], "pairs_that_the_search_drew_together": ["H99–O96"], "bonds_free_to_break_or_stay": ["W102–F103", "O98–H99"]}, "outcome": "One saddle was found on the path. The product has a lower form, which DFT relaxed from another start, and the way to it wasn't calculated. DFT relaxed another start at this site to a minimum with the by-product still adsorbed, and that gives the products on the surface. No way to it was joined.", "values": [{"quantity": "barrier, from the bound molecule to the highest saddle", "eV": {"r²SCAN+rVV10": 0.52, "HSE06-D3(BJ)": 0.72, "optB88-vdW": 0.76, "rev-vdW-DF2": 0.63, "ωB97M-V": 0.64}, "agreement": "The slab's 5 methods with dispersion span 0.24 eV, or 46% of r²SCAN+rVV10's value."}, {"quantity": "energy of the highest saddle, from the reactants apart", "eV": {"r²SCAN+rVV10": -0.05, "HSE06-D3(BJ)": 0.09, "optB88-vdW": 0.11, "rev-vdW-DF2": 0.2, "ωB97M-V": 0.09}, "agreement": "The slab's 5 methods with dispersion disagree on the sign, and span 0.25 eV, about a value near zero."}, {"quantity": "reaction energy with all the products on the surface, from the reactants apart", "eV": {"r²SCAN+rVV10": -0.36, "HSE06-D3(BJ)": -0.38, "optB88-vdW": -0.36, "rev-vdW-DF2": -0.24, "ωB97M-V": -0.32}, "agreement": "The slab's 5 methods with dispersion agree on the sign, and span 0.14 eV, or 39% of r²SCAN+rVV10's value."}, {"quantity": "reaction energy with the by-product in the gas, from the reactants apart", "eV": {"r²SCAN+rVV10": 0.13, "HSE06-D3(BJ)": 0.04, "optB88-vdW": 0.09, "rev-vdW-DF2": 0.19, "ωB97M-V": 0.08}, "agreement": "The slab's 5 methods with dispersion agree on the sign, and span 0.15 eV, or 115% of r²SCAN+rVV10's value."}, {"quantity": "the same, with the product in its settled form", "eV": {"r²SCAN+rVV10": 0.02, "HSE06-D3(BJ)": -0.03, "optB88-vdW": 0.0, "rev-vdW-DF2": 0.12, "ωB97M-V": -0.05}, "agreement": "The slab's 5 methods with dispersion disagree on the sign, and span 0.17 eV."}, {"quantity": "desorption energy of the by-product, which includes the surface's relaxation afterwards, with no barrier searched for", "eV": {"r²SCAN+rVV10": 0.49, "HSE06-D3(BJ)": 0.42, "optB88-vdW": 0.45, "rev-vdW-DF2": 0.43, "ωB97M-V": 0.4}, "agreement": "The slab's 5 methods with dispersion agree on the sign, and span 0.09 eV, or 18% of r²SCAN+rVV10's value."}], "states": [{"state": "the path's start", "is": "a minimum", "energy_eV": -0.33, "lengths_Å": {"H97–F103": 1.93, "W102–O98": 2.25, "O96–H97": 0.97, "H99–O96": 1.5, "W102–F103": 1.89, "O98–H99": 1.01}, "bonded_neighbours_Å": {"O96": "H97 0.97, Si72 1.64", "H97": "O96 0.97", "O98": "H99 1.01, Si74 1.64, W102 2.25", "H99": "O98 1.01", "W102": "F105 1.84, F106 1.85, F104 1.85, F107 1.86, F108 1.89, F103 1.89, O98 2.25", "F103": "W102 1.89"}, "bader_charges_e": {"O96": -1.43, "H97": 0.64, "O98": -1.45, "H99": 0.68, "W102": 3.47, "F103": -0.64, "sum over the atoms from the gas": -0.13}, "gap_eV": {"r²SCAN+rVV10": 3.62, "HSE06-D3(BJ)": 4.86}, "dipole_e_Å": -0.71}, {"state": "the saddle", "is": "a saddle", "energy_eV": -0.05, "lengths_Å": {"H97–F103": 1.39, "W102–O98": 2.04, "O96–H97": 1.03, "H99–O96": 1.05, "W102–F103": 2.04, "O98–H99": 1.45}, "angles_deg": {"O96–H97–F103": 155, "W102–F103–H97": 113, "F103–W102–O98": 79, "H99–O98–W102": 114}, "imaginary_wavenumber_per_cm": 145, "bonded_neighbours_Å": {"O96": "H97 1.03, H99 1.05, Si72 1.67", "H97": "O96 1.03", "O98": "Si74 1.63, W102 2.04", "H99": "O96 1.05", "W102": "F106 1.84, F104 1.85, F105 1.85, F107 1.86, F108 1.90, F103 2.04, O98 2.04", "F103": "W102 2.04"}, "bader_charges_e": {"O96": -1.44, "H97": 0.69, "O98": -1.44, "H99": 0.68, "W102": 3.46, "F103": -0.7}, "gap_eV": {"r²SCAN+rVV10": 3.84, "HSE06-D3(BJ)": 5.1}, "dipole_e_Å": -0.93}, {"state": "the path's end", "is": "a minimum", "energy_eV": -0.1, "lengths_Å": {"H97–F103": 1.07, "W102–O98": 1.93, "O96–H97": 1.27, "H99–O96": 0.97, "W102–F103": 2.23, "O98–H99": 1.95}, "bonded_neighbours_Å": {"O96": "H99 0.97, Si72 1.65", "H97": "F103 1.07", "O98": "Si74 1.62, W102 1.93", "H99": "O96 0.97", "W102": "F106 1.84, F104 1.85, F105 1.86, F107 1.86, F108 1.89, F103 2.23, O98 1.93", "F103": "H97 1.07, W102 2.23"}, "bader_charges_e": {"O96": -1.43, "H97": 0.72, "O98": -1.41, "H99": 0.66, "W102": 3.45, "F103": -0.73}, "gap_eV": {"r²SCAN+rVV10": 3.84, "HSE06-D3(BJ)": 5.06}, "dipole_e_Å": -0.95}, {"state": "the surface after the step", "is": "a minimum", "lengths_Å": {"W102–O98": 1.87, "H99–O96": 0.96, "O98–H99": 1.97}, "bonded_neighbours_Å": {"O96": "H99 0.96, Si72 1.62", "O98": "Si74 1.65, W102 1.87", "H99": "O96 0.96", "W102": "F104 1.83, F105 1.84, F106 1.84, F107 1.85, F108 1.87, O98 1.87"}, "bader_charges_e": {"O96": -1.45, "O98": -1.34, "H99": 0.62, "W102": 3.46}, "gap_eV": {"r²SCAN+rVV10": 3.03, "HSE06-D3(BJ)": 4.25}, "band_edges_from_the_vacuum_eV": {"r²SCAN+rVV10": {"highest_filled": -8.43, "lowest_empty": -5.4}, "HSE06-D3(BJ)": {"highest_filled": -9.38, "lowest_empty": -5.13}}, "dipole_e_Å": -0.73}, {"state": "the leaving gas", "is": "a molecule of HF", "lengths_Å": {"H97–F103": 0.92}, "bonded_neighbours_Å": {"H97": "F103 0.92", "F103": "H97 0.92"}, "bader_charges_e": {"H97": 0.72, "F103": -0.72}, "homo_lumo_gap_eV": {"r²SCAN+rVV10": 9.74, "HSE06-D3(BJ)": 10.74}}, {"state": "the settled product", "bonded_neighbours_Å": {"O96": "H99 0.97, Si72 1.63", "O98": "Si74 1.65, W102 1.83", "H99": "O96 0.97", "W102": "F104 1.83, F107 1.84, F106 1.85, F105 1.86, F108 1.88, O98 1.83"}, "bader_charges_e": {"O96": -1.46, "O98": -1.3, "H99": 0.63, "W102": 3.46}, "gap_eV": {"r²SCAN+rVV10": 3.46, "HSE06-D3(BJ)": 4.7}, "dipole_e_Å": -0.59}, {"state": "the products together on the surface", "bonded_neighbours_Å": {"O96": "H99 0.96, Si72 1.64", "H97": "F103 0.96", "O98": "Si74 1.65, W102 1.88", "H99": "O96 0.96", "W102": "F108 1.84, F104 1.84, F107 1.84, F106 1.85, F105 1.86, O98 1.88", "F103": "H97 0.96"}, "bader_charges_e": {"O96": -1.44, "H97": 0.74, "O98": -1.36, "H99": 0.63, "W102": 3.46, "F103": -0.76}, "gap_eV": {"r²SCAN+rVV10": 3.14, "HSE06-D3(BJ)": 4.33}, "dipole_e_Å": -0.86}], "vibrations_at_its_top": {"method": "r²SCAN+rVV10, harmonic, with imaginary wavenumbers written as negative", "moving_atoms": "H3F6O2W", "zero_point_energy_less_the_reactants_eV": -0.02, "wavenumbers_per_cm": [3660, 2696, 2355, 1611, 998, 901, 860, 813, 781, 716, 684, 666, 647, 632, 565, 486, 445, 442, 414, 372, 355, 350, 329, 317, 301, 280, 243, 196, 164, 108, 79, 71, 55, 36, 32, -128]}, "positions_Å": {"the saddle": "Si72 8.19 6.59 14.71; Si74 7.47 1.84 14.83; O96 7.96 5.25 15.68; H97 8.46 5.12 16.58; O98 7.54 2.90 16.06; H99 7.62 4.27 15.58; W102 7.94 2.70 18.05; F103 9.00 4.38 17.62; F104 6.72 2.09 19.30; F105 6.70 4.07 18.04; F106 8.88 3.01 19.60; F107 7.60 0.94 17.52; F108 9.65 2.09 17.51", "the surface after the step": "Si72 8.25 6.39 14.69; Si74 7.42 1.76 14.81; O96 8.44 5.01 15.51; O98 7.34 2.61 16.23; H99 7.66 4.49 15.71; W102 7.93 2.47 17.99; F104 6.24 2.20 18.65; F105 7.73 4.27 18.27; F106 8.64 2.26 19.68; F107 8.14 0.65 17.76; F108 9.68 2.75 17.40"}}, {"sort": "scission of its W–F bond", "equation": "WF₆ → WF₅* + F*, opening one of the face's Si–O bonds", "reacting_bonds": {"where_the_path's_search_began": "with the molecule's W brought to an O atom bonded to two Si, and its F to a Si atom bonded to four O, across the bond between those", "bonds_to_form": ["W102–O80", "F104–Si75"], "bonds_to_break": ["W102–F104", "O80–Si75"]}, "outcome": "One saddle was found on the path.", "values": [{"quantity": "barrier, from the bound molecule to the highest saddle", "eV": {"r²SCAN+rVV10": 0.85, "HSE06-D3(BJ)": 1.07, "optB88-vdW": 1.04, "rev-vdW-DF2": 0.98, "ωB97M-V": 0.88}, "agreement": "The slab's 5 methods with dispersion span 0.22 eV, or 26% of r²SCAN+rVV10's value."}, {"quantity": "energy of the highest saddle, from the reactants apart", "eV": {"r²SCAN+rVV10": 0.28, "HSE06-D3(BJ)": 0.44, "optB88-vdW": 0.39, "rev-vdW-DF2": 0.54, "ωB97M-V": 0.33}, "agreement": "The slab's 5 methods with dispersion agree on the sign, and span 0.26 eV, or 93% of r²SCAN+rVV10's value."}, {"quantity": "reaction energy with all the products on the surface, from the reactants apart", "eV": {"r²SCAN+rVV10": -1.06, "HSE06-D3(BJ)": -1.06, "optB88-vdW": -1.04, "rev-vdW-DF2": -0.84, "ωB97M-V": -1.01}, "agreement": "The slab's 5 methods with dispersion agree on the sign, and span 0.22 eV, or 21% of r²SCAN+rVV10's value."}], "states": [{"state": "the saddle", "is": "a saddle", "energy_eV": 0.28, "lengths_Å": {"W102–O80": 1.98, "F104–Si75": 1.67, "W102–F104": 2.24, "O80–Si75": 2.18}, "angles_deg": {"F104–W102–O80": 64, "Si75–O80–W102": 108, "W102–F104–Si75": 118, "O80–Si75–F104": 70}, "imaginary_wavenumber_per_cm": 78, "bonded_neighbours_Å": {"Si75": "O73 1.61, O64 1.63, O89 1.64, O80 2.18, F104 1.67", "O80": "Si79 1.64, Si75 2.18, W102 1.98", "W102": "F108 1.84, F103 1.84, F107 1.85, F105 1.85, F106 1.87, F104 2.24, O80 1.98", "F104": "Si75 1.67, W102 2.24"}, "bader_charges_e": {"Si75": 3.36, "O80": -1.44, "W102": 3.44, "F104": -0.82, "sum over the atoms from the gas": -0.28}, "gap_eV": {"r²SCAN+rVV10": 3.27, "HSE06-D3(BJ)": 4.5}, "dipole_e_Å": -0.87}, {"state": "the path's end", "is": "a minimum", "energy_eV": -1.06, "lengths_Å": {"W102–O80": 1.84, "F104–Si75": 1.57, "W102–F104": 3.69, "O80–Si75": 3.42}, "bonded_neighbours_Å": {"Si75": "F104 1.57, O73 1.60, O64 1.62, O89 1.63", "O80": "Si79 1.66, W102 1.84", "W102": "F107 1.83, F105 1.84, F103 1.85, F108 1.85, F106 1.88, O80 1.84", "F104": "Si75 1.57"}, "bader_charges_e": {"Si75": 3.37, "O80": -1.32, "W102": 3.46, "F104": -0.86, "sum over the atoms from the gas": -0.43}, "gap_eV": {"r²SCAN+rVV10": 3.24, "HSE06-D3(BJ)": 4.49}, "dipole_e_Å": -1.02}]}], "rates": {"about": "Rates are by transition-state theory, from each named method's energies on r²SCAN+rVV10's structures, with a value for each temperature. The spread is the range of the methods' logarithms. rev-vdW-DF2 and optB88-vdW are close kin, so their agreement shows little. Gases are ideal, with their translation, rigid rotation, symmetry number and spin. Calculated vibrations are r²SCAN+rVV10's harmonic ones, of the whole molecule and of the surface's light atoms that it engages. A small imaginary one counts as real, and any under 50 cm⁻¹ is raised to that. Estimated vibrations come from a rule of ours, which turns a gas's rigid motions into soft vibrations and is fitted to calculated ones, so their prefactors are only typical ones. On 919 calculated states, most of them outside that fit, it misses the free energy's thermal part by 12% on average (about 13-fold in a rate at 280 °C), and by far more with bulky ligands, so it's shifted to match a like calculated state where there is one. Every site is taken to cover 0.2 nm², to match the calculated one, to ignore its neighbours and to trap each molecule that strikes it while it's empty. Desorption follows from that by detailed balance. “At once” marks a constant over kT/h, about 10¹³ s⁻¹, where this theory fails and no spread is given. A reaction's rate is how fast an unreacted site is converted for good, if that were its only reaction. A product can fall back until its by-product leaves, or until a further step uses it up, which is assumed to take a second. Only the time that a site spends unreacted is counted, so a rate can exceed that step's. The rate includes the wait for a molecule, so it can't exceed the collisions, and methods that all reach that limit may still differ on the barrier. Tunnelling, other conformers and a weakly bound molecule's free gliding are left out, so the spread isn't the whole error. These are single steps on an ideal face, and not rates of growth.", "celsius": [150, 250, 350, 450], "gas_pressure_Pa": 10, "log10_collisions_with_a_site_per_second": [4.2, 4.1, 4.1, 4.1], "the_whole_molecule": {"vibrations": "calculated", "entropy_of_adsorption_J_per_mol_K_at_250_C_and_1_bar": -148, "desorption": {"log10_prefactor_per_second_at_250_C": 15.7, "arrhenius_activation_energy_eV_at_250_C": {"r²SCAN+rVV10": 0.45, "rev-vdW-DF2": 0.32, "optB88-vdW": 0.54, "HSE06-D3(BJ)": 0.52, "ωB97M-V": 0.44}, "log10_rate_constant_per_second": {"r²SCAN+rVV10": [10.2, 11.3, 12.0, 12.4], "rev-vdW-DF2": [11.8, 12.6, 13.0, "at once"], "optB88-vdW": [9.2, 10.4, 11.3, 11.8], "HSE06-D3(BJ)": [9.4, 10.6, 11.4, 12.0], "ωB97M-V": [10.4, 11.5, 12.1, 12.6], "spread": [2.6, 2.2, 1.7, null]}}, "log10_share_of_sites_taken_if_it_did_not_react": {"r²SCAN+rVV10": [-6.0, -7.1, -7.9, -8.4], "rev-vdW-DF2": [-7.6, -8.4, -9.0, -9.3], "optB88-vdW": [-5.0, -6.3, -7.2, -7.8], "HSE06-D3(BJ)": [-5.2, -6.5, -7.3, -7.9], "ωB97M-V": [-6.3, -7.3, -8.0, -8.5], "spread": [2.6, 2.1, 1.8, 1.5]}}, "reactions": [{"equation": "O–H* + WF₆ → O–WF₅* + HF", "vibrations": "calculated", "over_its_transition_state_from_the_bound_molecule": {"log10_prefactor_per_second_at_250_C": 10.6, "arrhenius_activation_energy_eV_at_250_C": {"r²SCAN+rVV10": 0.43, "rev-vdW-DF2": 0.54, "optB88-vdW": 0.67, "HSE06-D3(BJ)": 0.63, "ωB97M-V": 0.55}, "log10_rate_constant_per_second": {"r²SCAN+rVV10": [5.4, 6.4, 7.1, 7.6], "rev-vdW-DF2": [4.1, 5.3, 6.2, 6.8], "optB88-vdW": [2.6, 4.1, 5.2, 5.9], "HSE06-D3(BJ)": [3.0, 4.5, 5.4, 6.2], "ωB97M-V": [4.0, 5.2, 6.1, 6.7], "spread": [2.8, 2.3, 1.9, 1.7]}}, "log10_reverse_rate_constant_per_second": {"r²SCAN+rVV10": [7.9, 8.5, 8.8, 9.1], "rev-vdW-DF2": [6.4, 7.3, 7.8, 8.2], "optB88-vdW": [6.2, 7.1, 7.7, 8.1], "HSE06-D3(BJ)": [6.0, 7.0, 7.6, 8.0], "ωB97M-V": [6.7, 7.5, 8.0, 8.4], "spread": [1.9, 1.5, 1.2, 1.1]}, "desorption_of_its_by_product": {"log10_prefactor_per_second_at_250_C": 16.0, "arrhenius_activation_energy_eV_at_250_C": {"r²SCAN+rVV10": 0.41, "rev-vdW-DF2": 0.35, "optB88-vdW": 0.36, "HSE06-D3(BJ)": 0.34, "ωB97M-V": 0.32}, "log10_rate_constant_per_second": {"r²SCAN+rVV10": [11.1, 12.1, 12.7, 13.1], "rev-vdW-DF2": [11.9, 12.7, "at once", "at once"], "optB88-vdW": [11.6, 12.5, 13.0, "at once"], "HSE06-D3(BJ)": [12.0, 12.8, "at once", "at once"], "ωB97M-V": [12.2, 12.9, "at once", "at once"], "spread": [1.1, 0.8, null, null]}}, "log10_chance_that_a_colliding_molecule_reacts_before_it_leaves": {"r²SCAN+rVV10": [-4.8, -4.8, -4.9, -4.9], "rev-vdW-DF2": [-7.7, -7.2, -6.9, -6.6], "optB88-vdW": [-6.6, -6.3, -6.1, -5.9], "HSE06-D3(BJ)": [-6.4, -6.2, -6.0, -5.8], "ωB97M-V": [-6.5, -6.2, -6.0, -5.9], "spread": [2.9, 2.4, 2.0, 1.7]}, "log10_rate_per_site_per_second_if_it_were_the_only_reaction": {"r²SCAN+rVV10": [-0.6, -0.7, -0.8, -0.8], "rev-vdW-DF2": [-3.5, -3.1, -2.8, -2.5], "optB88-vdW": [-2.4, -2.2, -2.0, -1.9], "HSE06-D3(BJ)": [-2.2, -2.0, -1.9, -1.8], "ωB97M-V": [-2.3, -2.1, -1.9, -1.8], "spread": [2.9, 2.4, 2.0, 1.7]}}, {"equation": "WF₆ → WF₅* + F*, opening one of the face's Si–O bonds", "note": "By r²SCAN+rVV10 at 350 °C its product mostly falls back, so its rate rests on the assumed further step, and would be higher if that is quicker.", "vibrations": "calculated and estimated", "over_its_transition_state_from_the_bound_molecule": {"log10_prefactor_per_second_at_250_C": 10.6, "log10_rate_constant_per_second": {"r²SCAN+rVV10": [1.5, 3.3, 4.4, 5.3], "rev-vdW-DF2": [0.0, 2.0, 3.4, 4.4], "optB88-vdW": [-0.8, 1.4, 2.9, 3.9], "HSE06-D3(BJ)": [-1.1, 1.1, 2.6, 3.7], "ωB97M-V": [1.2, 3.0, 4.2, 5.1], "spread": [2.6, 2.2, 1.8, 1.6]}}, "log10_rate_per_site_per_second_if_it_were_the_only_reaction": {"r²SCAN+rVV10": [-4.5, -4.1, -5.4, -6.6], "rev-vdW-DF2": [-7.6, -6.5, -7.2, -8.1], "optB88-vdW": [-5.8, -5.0, -5.6, -6.7], "HSE06-D3(BJ)": [-6.4, -5.4, -5.4, -6.6], "ωB97M-V": [-5.1, -4.6, -5.8, -7.0], "spread": [3.1, 2.4, 1.8, 1.5]}}]}, "run_times": ["placing of the adsorbate's starts, by geometry alone: 4 s on 4 vCPUs (Intel Xeon).", "relaxations with a learned potential, and not DFT, 2 runs (108 atoms): 2 to 15 s each on one shared H100.", "anneals by molecular dynamics, and relaxations with a learned potential, and not DFT, 3 runs (106 to 108 atoms): 22 to 64 s each on one shared H100.", "search for poses with the learned potential PET-MAD-S 1.6.0 and D3 (108 atoms): 1,102 s on 16 vCPUs (Intel Xeon).", "r²SCAN+rVV10 relaxation, with the learned potential PET-MAD choosing the steps, 16 runs (101 to 108 atoms): 35 to 230 s each on 16 vCPUs (AMD EPYC, Intel Xeon).", "r²SCAN+rVV10 single point, with a search for lower electronic states, 16 runs (101 to 108 atoms): 42 to 278 s each on 16 vCPUs (AMD EPYC, Intel Xeon).", "r²SCAN+rVV10 relaxation of a molecule in the DFT code, with the learned potential PET-MAD choosing the steps, 2 runs (2 to 7 atoms): 23 to 31 s each on 8 vCPUs (AMD EPYC, Intel Xeon).", "r²SCAN+rVV10 single point of a molecule in the DFT code, with a search for lower electronic states, 2 runs (2 to 7 atoms): 26 to 30 s each on 8 vCPUs (AMD EPYC, Intel Xeon).", "search for the step's paths with the learned potential PET-MAD and D3(BJ), 2 runs (108 atoms): 2,448 to 3,620 s each on 32 vCPUs (AMD EPYC).", "first guesses at the step's saddles with the learned potential PET-MAD and D3(BJ), 2 runs (108 atoms): 308 to 363 s each on 16 vCPUs (Intel Xeon).", "searches for saddles and their ends with a learned potential, and not DFT, 6 runs (108 atoms): 38 to 214 s each on one shared H100.", "turning groups about their bonds, with no energies, 2 runs: 2 to 3 s each on 4 vCPUs (Intel Xeon).", "checks of the proposed structures with the learned potential PET-MAD and D3(BJ), 2 runs (108 atoms): 433 to 564 s each on 8 vCPUs (Intel Xeon).", "r²SCAN+rVV10 search for saddles and their ends in the DFT code, with the learned potential PET-MAD choosing the steps, 2 runs (108 atoms): 526 to 3,942 s each on 32 vCPUs (AMD EPYC, Intel Xeon).", "rev-vdW-DF2 single point of a molecule in the DFT code, with a search for lower electronic states, 2 runs (2 to 7 atoms): 25 to 32 s each on 8 vCPUs (Intel Xeon).", "optB88-vdW single point of a molecule in the DFT code, with a search for lower electronic states, 2 runs (2 to 7 atoms): 25 to 31 s each on 8 vCPUs (Intel Xeon).", "HSE06-D3(BJ) single point of a molecule in the DFT code, with a search for lower electronic states (7 atoms): 13 s on one H200.", "ωB97M-V single point of a molecule in the DFT code, with a search for lower electronic states (7 atoms): 12 s on one H200.", "HSE06-D3(BJ) single point of a molecule in the DFT code, with a search for lower electronic states (2 atoms): 29 s on 8 vCPUs (Intel Xeon).", "ωB97M-V single point of a molecule in the DFT code, with a search for lower electronic states (2 atoms): 58 s on 8 vCPUs (Intel Xeon).", "rev-vdW-DF2 single point, with a search for lower electronic states, 4 runs (101 to 108 atoms): 35 to 52 s each on 16 vCPUs (AMD EPYC, Intel Xeon).", "optB88-vdW single point, with a search for lower electronic states, 4 runs (101 to 108 atoms): 29 to 191 s each on 16 vCPUs (AMD EPYC, Intel Xeon).", "HSE06-D3(BJ) single point, with a search for lower electronic states (101 atoms): 14 s on one H200.", "ωB97M-V single point, with a search for lower electronic states (101 atoms): 24 s on one H200.", "rev-vdW-DF2 single points on 4 structures in the DFT code, with a search for lower electronic states (108 atoms): 139 s on 16 vCPUs (AMD EPYC).", "optB88-vdW single points on 4 structures in the DFT code, with a search for lower electronic states (108 atoms): 146 s on 16 vCPUs (AMD EPYC).", "HSE06-D3(BJ) single points on 4 structures in the DFT code, with a search for lower electronic states (108 atoms): 941 s on 16 vCPUs (AMD EPYC).", "ωB97M-V single points on 4 structures in the DFT code, with a search for lower electronic states (108 atoms): 1,746 s on 16 vCPUs (AMD EPYC).", "rev-vdW-DF2 single points on 3 structures in the DFT code, with a search for lower electronic states (108 atoms): 193 s on 16 vCPUs (Intel Xeon).", "optB88-vdW single points on 3 structures in the DFT code, with a search for lower electronic states (108 atoms): 109 s on 16 vCPUs (AMD EPYC).", "HSE06-D3(BJ) single points on 3 structures in the DFT code, with a search for lower electronic states (108 atoms): 49 s on one H100.", "ωB97M-V single points on 3 structures in the DFT code, with a search for lower electronic states (108 atoms): 77 s on one H100.", "r²SCAN+rVV10 force constants by finite differences in the DFT code, 13 runs (101 to 108 atoms): 78 to 1,944 s each on 16 vCPUs (AMD EPYC, Intel Xeon).", "r²SCAN+rVV10 force constants by finite differences in the DFT code, 2 runs (2 to 7 atoms): 67 to 205 s each on 8 vCPUs (AMD EPYC, Intel Xeon).", "HSE06-D3(BJ) single point, with a search for lower electronic states, 3 runs (106 to 108 atoms): 155 to 446 s each on 16 vCPUs (AMD EPYC, Intel Xeon).", "ωB97M-V single point, with a search for lower electronic states, 3 runs (106 to 108 atoms): 401 to 420 s each on 16 vCPUs (AMD EPYC)."]}